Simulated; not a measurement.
{"formula": "Ca4IrSn", "space_group": "C2/c", "property": "optical response and colour of a metal", "method": {"name": "r²SCAN", "program": "dft", "known_error": "In our tests on 21 metals, its reflectance near 633 nm missed the measured one by 4 percentage points in the median, but by 19 to 28 in copper, TiN and AuAl₂, and in an earlier test by 38 in VN."}, "notes": ["The spectrum is that of independent particles, without local fields or spin–orbit coupling. The free electrons' damping isn't calculated, but taken as 0.1 eV. The transitions between bands are smeared by 0.1 eV, and their lifetimes, which would smooth peaks and dips, are left out.", "A reflectance is a flat surface's at normal incidence, and the colour is that of its mirror reflection in daylight. They and ε are means over polarisations. The film is free-standing and has that mean ε, and the sunlight is AM1.5G. The sphere is far smaller than the wavelength, and a value for a range is a mean over photon energy.", "The lowest plasmon is taken as the first energy at which ε₁ rises through zero with an ε₂ under 2, or under 5 if that zero is sharp. The strongest peak of energy loss can lie far higher. Over 8 eV ε₁ often grazes zero, so the plasmon can be many eV wide, and another zero could have counted. Its energy hasn't been tested against measurement."], "structure": {"cell": {"a": 9.133, "b": 13.992, "c": 6.137, "beta": 114.57}, "sites": [["Ca", "8f", 0.1143, 0.1663, 0.0661], ["Ca", "8f", 0.2157, 0.4368, 0.3282], ["Ir", "4e", 0, 0.0021, 0.25], ["Sn", "4e", 0, 0.6361, 0.25]], "relaxed_in": "r²SCAN", "starting_structure": "a calculated one from the Alexandria database"}, "values": {"unscreened_plasma_energy_of_free_electrons_eV": 1.97, "least_unscreened_plasma_energy_over_polarisations_eV": 1.81, "polarisation_of_plasmon_and_onset": "in the direction in which the crystal conducts best", "lowest_plasmon_eV": 10.71, "interband_onset_eV": null, "reflectance_percent": {"450 nm": 46, "550 nm": 45, "633 nm": 47, "650 nm": 48}, "permittivity_at_633_nm": {"ε1": 0.58, "ε2": 14}, "interband_ε2": {"0.5 eV": 30, "0.75 eV": 25, "1 eV": 16, "1.25 eV": 17, "1.5 eV": 17, "2 eV": 13, "3 eV": 8.4, "5 eV": 5.3}, "colour_CIELAB": {"L*": 74, "a*": -1, "b*": 1, "C*": 1}, "sunlight_absorbed_by_an_opaque_piece_percent": 52, "daylight_through_a_10_nm_film_percent": 33, "width_of_hyperbolic_range_eV": 0.0, "absorption_of_a_small_sphere_in_water_um2_per_um3": {"400 to 700 nm": 22, "700 to 1350 nm": 6.8}, "mean_interband_ε2_from_800_to_2500_nm": 21}, "ground_state": {"method": "r²SCAN", "program": "dft", "energy_above_hull_meV_per_atom": 39, "magnetic_order": "none"}, "notes_on_the_results": {"notes": ["The free electrons' plasma energy is 1.97 eV (2.2 at 24° from c, 1.9 at 48° from a and 1.8 along b). The plasmon is given for light polarised in the direction in which the crystal conducts best. That polarisation's ε₁ first rises through zero at 0.50 eV, but with an ε₂ of 37 that is too damped to count as a plasmon. The lowest zero that is sharp, or has little loss, is the plasmon at 10.71 eV.", "Up to 8 eV, the mean ε₂ of the transitions between bands has a local peak of 7.5 at 4.1 eV. For light polarised in the direction in which the crystal conducts best, the ε₂ of the transitions between bands is already over 1 at 0.3 eV, the lowest energy that is looked at, so no onset is given. A clear window, in which it stays under 1 just above the plasmon, is looked for only where the plasmon lies under 5 eV.", "At 633 nm, by axis, ε is −1.8 + 14i at 15° from a, 1.6 + 13i at 39° from c and 2.0 + 14i along b. Depending on the polarisation, the reflectance runs from 45 to 50%, a contrast of 5 points.", "The absorption of a small sphere of it in water has no strong, clear peak between 0.5 and 5 eV, but rises to 82 μm² per μm³ by 5 eV. The sphere's plasmon needs ε₁ near −3.5 and a small ε₂.", "From 1.67 eV to 2.57 eV, ε₁ is negative for one polarisation and positive for another, and that is the widest of several such stretches. But to count as hyperbolic it has to be larger in size than ε₂ in both, and no such range is 0.05 eV wide. Within that stretch it comes nearest at 1.78 eV, where ε is −2.8 + 18i at 23° from a and 2.5 + 16i along b."]}, "run_times": {"this_property": ["r²SCAN single point with independent-particle optics (12 atoms, 200 k-points, 219 bands, k·p interpolation between the k-points): 83 s on 16 vCPUs (AMD EPYC)."]}}